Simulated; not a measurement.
{"formula": "LiSr2Fe2N3", "space_group": "C2/c", "property": "magnetic ordering temperature, exchange couplings and magnons", "method": {"name": "r²SCAN linear response, with a classical Monte Carlo", "program": "The DFT code and UppASD 6.0.2"}, "notes": ["The spins are turned slightly, with all the electrons free to relax, and the energy is mapped on E = −Σ J e·e over pairs of unit vectors, so a positive J favours parallel spins.", "The magnons are from linear spin-wave theory without anisotropy.", "The Curie–Weiss temperature is much rougher than an ordering temperature, and can have the wrong sign where couplings compete.", "A coupling's neighbours are the number of such pairs that an atom of its first site has, on average.", "With the same couplings, quantum spins S would have mean-field and Curie–Weiss temperatures (S + 1)/S times as large as these classical ones.", "The remaining notes are on the crystal's structure and ground state.", "r²SCAN can choose the wrong magnetic order, or give one to a crystal that really has none."], "caution": "Some of these results are doubtful; see the notes after them.", "structure": {"cell": {"a": 6.56, "b": 11.387, "c": 6.558, "beta": 93.45}, "sites": [["Li", "4e", 0, 0.1855, 0.25], ["Sr", "8f", 0.2452, 0.0664, 0.901], ["Fe", "8f", 0.1305, 0.2956, 0.6076], ["N", "4e", 0, 0.5878, 0.25], ["N", "8f", 0.1375, 0.1389, 0.5152]], "relaxed_in": "r²SCAN", "starting_structure": "a calculated one from the Materials Project"}, "values": {"neel_temperature_K": null, "mean_field_temperature_K": 1470, "curie_weiss_temperature_K": -1480, "model_keeps_the_order": true, "magnon_bandwidth_meV": 257, "fastest_magnon_speed_km_per_s": 100, "slowest_magnon_speed_km_per_s": 4.9, "mean_spins_with_what_they_induce_μB": {"Fe": 2.89}, "chief_couplings": [{"pair": "Fe–Fe", "distance_Å": 2.41, "neighbours": 1, "spins": "opposed", "J_meV": -239.9}, {"pair": "Fe–Fe", "distance_Å": 2.61, "neighbours": 1, "spins": "opposed", "J_meV": -127.2}, {"pair": "Fe–Fe", "distance_Å": 4.61, "neighbours": 2, "spins": "parallel", "J_meV": -1.9}, {"pair": "Fe–Fe", "distance_Å": 4.89, "neighbours": 1, "spins": "opposed", "J_meV": -3.3}, {"pair": "Fe–Fe", "distance_Å": 4.89, "neighbours": 2, "spins": "parallel", "J_meV": 2.1}, {"pair": "Fe–Fe", "distance_Å": 6.56, "neighbours": 2, "spins": "parallel", "J_meV": -0.8}, {"pair": "Fe–Fe", "distance_Å": 6.56, "neighbours": 4, "spins": "parallel", "J_meV": -0.5}, {"pair": "Fe–Fe", "distance_Å": 6.56, "neighbours": 2, "spins": "parallel", "J_meV": 0.1}]}, "ground_state": {"method": "r²SCAN", "program": "dft", "energy_above_hull_meV_per_atom": 0, "magnetic_order": "antiferromagnetic"}, "notes_on_the_results": {"notes": ["In this calculation it is an insulator.", "All of one atom's couplings add up to: Fe +381 meV. In such a sum each counts as positive where it favours this order. The model fades them out between 7 and 14 Å, and each sum is of the faded ones, though the chief couplings are given whole. In the model, parallel spins lie 382 meV per spin above this order, with the structure held.", "In the model this order is stable against every small turn, so no spiral, canting or other order lies lower.", "In a classical Monte Carlo (UppASD) it orders at 136 K, against 1470 K in mean field. Its couplings of over a twentieth of the strongest join the spins only into chains. The Monte Carlo's figure then rests on what little holds the order together, and on the shape of the sample that was simulated, so it isn't given as a value. Whether and where the real crystal orders would also depend on quantum fluctuations and on the anisotropy, which is left out.", "The response is on a k-mesh of 125 points, with a smearing of 0.05 eV.", "For Cr, Mn, Fe and Ni, r²SCAN's couplings are usually too strong (judging by Alaei et al., arXiv:2504.15764). Classical spins order too low, which partly hides that in the temperature.", "The remaining notes are on the crystal's structure and ground state.", "Without a U, the gap in r²SCAN of a compound with moments on an open d shell can be several times too narrow."]}, "run_times": {"this_property": ["r²SCAN single point (16 atoms, 60 k-points, spin-polarised, light settings): 26 s on 4 vCPUs (AMD EPYC).", "r²SCAN single point with exchange couplings (16 atoms, 5×5×5 k-mesh, spin-polarised): 6.1 min on 16 vCPUs (Intel Xeon).", "UppASD, classical Heisenberg Monte Carlo temperature scan with the model's ground state and spin waves (4 spins and 384 couplings per cell, supercells of some thousands of spins): 5.9 min on 2 vCPUs (AMD EPYC).", "Together these used 1.9 vCPU-hours."]}}